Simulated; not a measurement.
{"formula": "KGaSnSe4", "space_group": "I222", "property": "relaxed structure and ground state", "method": {"name": "r²SCAN+rVV10", "program": "dft", "spin_orbit_shift_from": {"band gap": "r²SCAN+rVV10+SOC", "formation energy": "r²SCAN+rVV10+SOC"}, "in_general": "The crystal is relaxed with density functional theory in a plane-wave PAW code, using r²SCAN+rVV10, with spin. That is r²SCAN, a meta-GGA functional, with the nonlocal rVV10 term for dispersion forces. DFT starts from a learned potential's guess (PET-MAD or PET-OMat) where that lies near the starting structure, and from the starting structure too where the guess goes far. A few collinear magnetic orders are tried wherever a moment survives, and the relaxation keeps the starting symmetry unless such an order lowers it. All this is at 0 K, for perfectly ordered crystals, without zero-point energy, spin–orbit coupling or a Hubbard U.", "caveats": ["The real crystal is tetragonal, of the TlSe type, with Ga and Sn mixed on one site and half its K sites empty. This is an ordered model of it, in I222."]}, "values": {"volume_Å3_per_atom": 30.31, "density_g_per_cm3": 4.25, "formation_energy_eV_per_atom": -0.825, "cohesive_energy_eV_per_atom": 3.43, "band_gap_eV": 1.98, "least_direct_gap_eV": 1.98, "formation_energy_with_spin_orbit_eV_per_atom": -0.823, "band_gap_with_spin_orbit_eV": 1.98, "magnetic_order": "none"}, "structure": {"cell": {"a": 6.434, "b": 8.118, "c": 8.126}, "sites": [["K", "2a", 0, 0, 0], ["Ga", "2c", 0, 0, 0.5], ["Sn", "2d", 0, 0.5, 0], ["Se", "8k", 0.2368, 0.1676, 0.662]], "relaxed_in": "r²SCAN+rVV10", "starting_structure": "a guess, made by ordering the partly filled sites of an entry of the Crystallography Open Database", "before_relaxation": {"space_group": "I222", "cell": {"a": 6.403, "b": 8.186, "c": 8.186}, "sites": [["K", "2a", 0, 0, 0], ["Ga", "2c", 0, 0, 0.5], ["Sn", "2d", 0, 0.5, 0], ["Se", "8k", 0.235, 0.1625, 0.6625]]}}, "notes_on_the_results": {"notes": ["Relaxed KGaSnSe₄: space group I222, 7 atoms in the primitive cell, 30.31 Å³ per atom, 4.25 g/cm³", "Neighbours: K has 8 Se (4 at 3.42 and 4 at 3.45 Å). Ga has 4 Se at 2.43 Å [GaSe₄ tetrahedron, angles 102 to 114°]. Sn has 4 Se at 2.54 Å [SnSe₄ tetrahedron, angles 96 to 118°]. Se has 1 Ga at 2.43 Å, 1 Sn at 2.54 Å (Ga–Se–Sn 81°) and 2 K at 3.42 and 3.45 Å. The shortest Ga–Sn distance is 3.22 Å.", "Formation energy: −0.825 eV per atom, from bcc K (space group Im-3m), α-Ga (space group Cmce), grey Sn (space group Fd-3m) and trigonal Se (space group P3_121).", "Magnetism: no moments survive from a start with parallel spins.", "Band gap (r²SCAN+rVV10): 1.98 eV, direct, at the zone-boundary point k = (0, 0, 1). Here k is in the reciprocal axes of the conventional cell.", "Band gap in r²SCAN+rVV10, with spin–orbit coupling: 1.98 eV, against 1.98 eV without it. With it the gap is direct, or nearly so.", "In r²SCAN+rVV10 the coupling raises the formation energy by 0.002 eV per atom, to −0.823."]}, "run_times": {"this_calculation": ["The learned potential PET-MAD, first guess at the structure, which DFT may not use (7 atoms): 12 s on 4 vCPUs (AMD EPYC).", "r²SCAN+rVV10 single point, 3 runs (7 atoms): from 4 s (3×3×3 k-mesh) to 11 s (192 k-points) on 4 vCPUs (AMD EPYC), summing to 26 s.", "r²SCAN+rVV10 relaxation (7 atoms, 45 k-points, 6 steps): 17 s on 4 vCPUs (AMD EPYC).", "r²SCAN+rVV10 single point with band energies, 2 runs (7 atoms, 45 k-points): 8 s (bands at 14 k-points) and 12 s (bands at 51 k-points) on 4 vCPUs (AMD EPYC).", "r²SCAN+rVV10+SOC single point with band energies (7 atoms, 3×3×3 k-mesh, bands at 10 k-points): 12 s on 4 vCPUs (AMD EPYC).", "Together these used 5.8 vCPU-minutes."]}}